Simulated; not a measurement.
{"material": "YSc₀.₇₅In₀.₂₅O₃/LaScO₃ on KTaO₃(001)", "family": "junctions of perovskite oxides", "design": {"substrate": "KTaO3", "face": "001", "first": "YSc0.75In0.25O3", "second": "LaScO3"}, "junction": "YSc₀.₇₅In₀.₂₅O₃/LaScO₃ on KTaO₃(001)", "structure": "perovskite", "substrate": "KTaO₃", "face": "(001)", "method": {"program": "dft", "version": "0.2.0 for most permittivities and relaxations of superlattices", "settings": "PAW at 520 eV. Each layer is relaxed in r²SCAN as a strained bulk crystal. Its band edges are those of a dielectric-dependent hybrid, which is PBE0 with its share of exact exchange set once to the inverse of the layer's electronic permittivity in r²SCAN. r²SCAN adds the shifts from a finer k-mesh and from spin–orbit coupling. The potentials at the atoms of an r²SCAN superlattice line up the two layers, whose middles are held while the interfaces relax, and the barriers are the mean of its two interfaces'."}, "check_against_measurements": {"summary": "The barrier for holes was compared with five measured junctions (Schafranek et al., 2011; Treske et al., 2015; Baniecki et al., 2017; Kim et al., 2019; Hoffmann et al., 2026), which are too few for a verdict. Two of the five are photoemission values that their authors think 0.3 and 0.4 eV too small, and two more junctions were left out since laboratories disagree. Its mean error was 0.58 eV in a value, more than the measured values' mean size of 0.34 eV, and 0.43 eV in a change between two junctions, which beats predicting no change (0.73 eV) only through one of the five. Two barriers calculated as 1.1 eV were measured as 0.16 and 0.30 eV, and one calculated as −0.54 eV as 0.15 eV. HSE06, which hadn't been chosen beforehand, did better on the same five, with 0.37 eV in a value and 0.16 eV in a change. The barrier for electrons did worse than predicting no change, with a mean error of 1.2 eV on six junctions, whose values were derived from valence offsets and gaps, or from tunnelling fits that their authors call underestimates (Kim et al., 2017 and 2019; Cho et al., 2021). Alloys and the gaps are unchecked.", "properties": {"barrier for holes": {"bar": "missed, with too few cases, an error in a change of 0.43 eV, against a bar of 0.35 and 0.73 for predicting no change, and an error in a value of 0.58 eV, against a bar of 0.17", "least_change_taken_as_resolved": "0.75 eV"}}, "failed": {"barrier for electrons": "an error in a change of 0.83 eV, against a bar of 0.13 and 0.27 for predicting no change"}}, "warnings": "An alloy is one small ordered cell, the interfaces are undoped, and the atoms don't vibrate. Whether a layer could be grown, or would relax its strain, separate or take another structure, is untested. Each bulk layer keeps a centre of inversion, so a ferroelectric is calculated unpolarised. The superlattice's free planes can polarise. In five junctions with a titanate, barring their moves in the plane changed the r²SCAN line-up by up to 0.05 eV. Relaxed in the DFT code's r²SCAN, eleven alloys' lattice constants lay from 0.1% below to 0.8% above the interpolated ones, so an alloy's strains can be out by that much. Two B cations in equal amounts are in rock-salt order, whose gap may be far from a random alloy's. The layers share an AO plane at one interface and a BO₂ plane at the other, and the barriers are the mean of the two. Those planes leave no charge even where the cations' valences differ, so any electron gas is left out.", "definitions": "The barrier for electrons is the second layer's conduction edge less the first's, and that for holes is the first's valence edge less the second's. Of the four methods, the last is the result, and the only one that the check against measurements speaks of. The substrate only sets the lattice in the plane. Strain is positive under tension, against a lattice that in an alloy is interpolated linearly between calculated ones.", "barriers_from_the_first_layer_into_the_second_eV": {"r²SCAN": {"electrons": -0.574, "holes": 0.038}, "HSE06": {"electrons": -0.254, "holes": 0.034}, "dielectric-dependent hybrid": {"electrons": -0.328, "holes": -0.068}, "that hybrid with spin–orbit coupling": {"electrons": -0.322, "holes": -0.073}}, "calculated_alignment": "between straddling and staggered, as one barrier is under 0.1 eV", "layers": [{"material": "YSc₀.₇₅In₀.₂₅O₃", "is_an_ordered_model_of_an_alloy": true, "strains_along_the_cell_vectors_in_the_plane_percent": [0.79, 0.79], "principal_strains_in_the_plane_percent": [0.79, 0.79], "strain_along_the_growth_percent": -0.38, "mean_bonds_A": {"In–O": 2.16, "Sc–O": 2.11}, "mean_B_O_B_angles_degrees": {"in the plane": 141.0, "across the plane": 135.0}, "electronic_permittivity_r2scan": 4.31, "share_of_exact_exchange": 0.232, "orbitals_of_the_edges_r2scan": {"valence": {"O 2p": 0.985, "Y 4d": 0.01}, "conduction": {"O 2s": 0.129, "O 2p": 0.056, "In 5s": 0.135, "Sc 4s": 0.04, "Sc 3d": 0.416, "Y 4s": 0.006, "Y 5s": 0.138, "Y 4d": 0.075}}, "gap_eV": {"r²SCAN": 5.015, "HSE06": 6.035, "dielectric-dependent hybrid": 6.597, "that hybrid with spin–orbit coupling": 6.595}, "structure_before_relaxing_A": {"symbols": ["O", "O", "O", "O", "O", "O", "O", "O", "O", "O", "O", "O", "In", "Sc", "Sc", "Sc", "Y", "Y", "Y", "Y"], "cell": [[5.643, 0.0, 0.0], [0.0, 5.643, 0.0], [0.0, 0.0, 7.881894]], "positions": [[1.269675, 1.551825, -0.197027], [4.091175, 1.269675, 0.197027], [1.551825, 4.373325, -0.197027], [4.373325, 4.091175, 0.197027], [0.282179, 0.0, 1.970474], [2.539321, 2.8215, 1.970474], [1.269675, 1.551825, 4.137974], [4.091175, 1.269675, 3.74392], [1.551825, 4.373325, 4.137974], [4.373325, 4.091175, 3.74392], [-0.282179, 0.0, 5.911421], [3.103679, 2.8215, 5.911421], [0.0, 0.0, 0.0], [2.8215, 2.8215, 0.0], [0.0, 0.0, 3.940947], [2.8215, 2.8215, 3.940947], [2.8215, 0.0, 1.970474], [0.0, 2.8215, 1.970474], [2.8215, 0.0, 5.911421], [0.0, 2.8215, 5.911421]]}, "structure_after_relaxing_A": {"symbols": ["O", "O", "O", "O", "O", "O", "O", "O", "O", "O", "O", "O", "In", "Sc", "Sc", "Sc", "Y", "Y", "Y", "Y"], "cell": [[5.643, 0.0, 0.0], [-0.0, 5.643, 0.0], [0.011557, 0.008805, 7.889064]], "positions": [[1.111001, 1.779217, 7.353683], [3.869612, 1.09475, 0.552798], [1.784945, 4.557055, 7.336266], [4.543556, 3.872588, 0.535381], [0.755102, 0.346738, 2.007885], [2.088471, 3.157864, 1.976793], [1.102097, 1.736708, 4.472824], [3.919428, 1.090671, 3.434854], [1.735129, 4.561134, 4.45421], [4.55246, 3.915097, 3.41624], [4.899455, -0.337933, 5.88118], [3.566086, 2.493942, 5.912271], [-0.0, 0.0, -0.0], [2.8215, 2.8215, -0.0], [0.005778, 0.004403, 3.944532], [2.827278, 2.825903, 3.944532], [2.907352, -0.317912, 1.997205], [-0.074579, 2.510823, 1.982771], [2.747205, 0.326717, 5.891859], [0.086135, 3.140982, 5.906293]]}}, {"material": "LaScO₃", "is_an_ordered_model_of_an_alloy": false, "strains_along_the_cell_vectors_in_the_plane_percent": [-1.57, -1.57], "principal_strains_in_the_plane_percent": [-1.57, -1.57], "strain_along_the_growth_percent": 1.23, "mean_bonds_A": {"Sc–O": 2.09}, "mean_B_O_B_angles_degrees": {"in the plane": 148.6, "across the plane": 149.7}, "electronic_permittivity_r2scan": 4.65, "share_of_exact_exchange": 0.215, "orbitals_of_the_edges_r2scan": {"valence": {"O 2p": 0.959, "La 5p": 0.011, "La 5d": 0.019, "La 4f": 0.006}, "conduction": {"O 2p": 0.025, "Sc 3d": 0.631, "La 5d": 0.108, "La 4f": 0.235}}, "gap_eV": {"r²SCAN": 4.479, "HSE06": 5.815, "dielectric-dependent hybrid": 6.201, "that hybrid with spin–orbit coupling": 6.2}, "structure_before_relaxing_A": {"symbols": ["O", "O", "O", "O", "O", "O", "O", "O", "O", "O", "O", "O", "Sc", "Sc", "Sc", "Sc", "La", "La", "La", "La"], "cell": [[5.643, 0.0, 0.0], [0.0, 5.643, 0.0], [0.0, 0.0, 8.184333]], "positions": [[1.269675, 1.551825, -0.204626], [4.091175, 1.269675, 0.204626], [1.551825, 4.373325, -0.204626], [4.373325, 4.091175, 0.204626], [0.282126, 0.0, 2.046083], [2.539374, 2.8215, 2.046083], [1.269675, 1.551825, 4.296792], [4.091175, 1.269675, 3.887541], [1.551825, 4.373325, 4.296792], [4.373325, 4.091175, 3.887541], [-0.282126, 0.0, 6.13825], [3.103626, 2.8215, 6.13825], [0.0, 0.0, 0.0], [2.8215, 2.8215, 0.0], [0.0, 0.0, 4.092167], [2.8215, 2.8215, 4.092167], [2.8215, 0.0, 2.046083], [0.0, 2.8215, 2.046083], [2.8215, 0.0, 6.13825], [0.0, 2.8215, 6.13825]]}, "structure_after_relaxing_A": {"symbols": ["O", "O", "O", "O", "O", "O", "O", "O", "O", "O", "O", "O", "Sc", "Sc", "Sc", "Sc", "La", "La", "La", "La"], "cell": [[5.643, 0.0, 0.0], [0.0, 5.643, 0.0], [0.0, 0.0, 8.206752]], "positions": [[1.155121, 1.67032, 7.780902], [3.976621, 1.15118, 0.42585], [1.666379, 4.49182, 7.780902], [4.487879, 3.97268, 0.42585], [0.534611, 0.151679, 2.051688], [2.286889, 2.973179, 2.051688], [1.155121, 1.67032, 4.529226], [3.976621, 1.15118, 3.677526], [1.666379, 4.49182, 4.529226], [4.487879, 3.97268, 3.677526], [5.108389, -0.151679, 6.155064], [3.356111, 2.669821, 6.155064], [0.0, 0.0, 0.0], [2.8215, 2.8215, 0.0], [0.0, 0.0, 4.103376], [2.8215, 2.8215, 4.103376], [2.881325, -0.216637, 2.051688], [-0.059825, 2.604863, 2.051688], [2.761675, 0.216637, 6.155064], [0.059825, 3.038137, 6.155064]]}}], "superlattice": {"thicknesses_A": {"LaScO₃": 22.6, "YSc₀.₇₅In₀.₂₅O₃": 25.6}, "atoms_held": [1, 3, 6, 8, 11, 14, 17, 20, 23, 26, 29, 31, 34, 36, 39, 42, 45, 48, 51, 53, 56, 59, 63, 66, 70, 73, 76, 79, 82, 85, 89, 92, 95, 98, 102, 105, 108, 111, 115, 118], "structure_before_relaxing_A": {"symbols": ["O", "O", "O", "O", "O", "O", "O", "O", "O", "O", "O", "O", "O", "O", "O", "O", "O", "O", "O", "O", "O", "O", "O", "O", "O", "O", "O", "O", "O", "O", "O", "O", "O", "Sc", "Sc", "Sc", "Sc", "Sc", "Sc", "Sc", "Sc", "Sc", "Sc", "Sc", "La", "La", "La", "La", "La", "La", "La", "La", "La", "La", "La", "O", "O", "O", "O", "O", "O", "O", "O", "O", "O", "O", "O", "O", "O", "O", "O", "O", "O", "O", "O", "O", "O", "O", "O", "O", "O", "O", "O", "O", "O", "O", "O", "O", "O", "O", "O", "O", "O", "O", "In", "In", "In", "Sc", "Sc", "Sc", "Sc", "Sc", "Sc", "Sc", "Sc", "Sc", "Sc", "Y", "Y", "Y", "Y", "Y", "Y", "Y", "Y", "Y", "Y", "Y", "Y", "Y"], "cell": [[5.643, 0.0, 0.0], [0.0, 5.643, 0.0], [0.03756, 0.028616, 48.208026]], "positions": [[1.192681, 1.698936, 47.782176], [1.155121, 1.67032, 7.780902], [1.155121, 1.67032, 15.987654], [3.976621, 1.15118, 8.632602], [3.976621, 1.15118, 16.839354], [1.703939, 4.520436, 47.782176], [1.666379, 4.49182, 7.780902], [1.666379, 4.49182, 15.987654], [4.487879, 3.97268, 8.632602], [4.487879, 3.97268, 16.839354], [0.534611, 0.151679, 2.051688], [0.534611, 0.151679, 10.25844], [0.534611, 0.151679, 18.465192], [2.286889, 2.973179, 2.051688], [2.286889, 2.973179, 10.25844], [2.286889, 2.973179, 18.465192], [1.155121, 1.67032, 4.529226], [1.155121, 1.67032, 12.735978], [1.155121, 1.67032, 20.94273], [3.976621, 1.15118, 3.677526], [3.976621, 1.15118, 11.884278], [3.976621, 1.15118, 20.09103], [1.666379, 4.49182, 4.529226], [1.666379, 4.49182, 12.735978], [1.666379, 4.49182, 20.94273], [4.487879, 3.97268, 3.677526], [4.487879, 3.97268, 11.884278], [4.487879, 3.97268, 20.09103], [5.108389, 5.491321, 6.155064], [5.108389, 5.491321, 14.361816], [3.356111, 2.669821, 6.155064], [3.356111, 2.669821, 14.361816], [3.356111, 2.669821, 22.568568], [-0.0, -0.0, -0.0], [5.643, 5.643, 8.206752], [5.643, 5.643, 16.413504], [2.8215, 2.8215, 8.206752], [2.8215, 2.8215, 16.413504], [5.643, 5.643, 4.103376], [5.643, 5.643, 12.310128], [5.643, 5.643, 20.51688], [2.8215, 2.8215, 4.103376], [2.8215, 2.8215, 12.310128], [2.8215, 2.8215, 20.51688], [2.881325, 5.426363, 2.051688], [2.881325, 5.426363, 10.25844], [2.881325, 5.426363, 18.465192], [5.583175, 2.604863, 2.051688], [5.583175, 2.604863, 10.25844], [5.583175, 2.604863, 18.465192], [2.761675, 0.216637, 6.155064], [2.761675, 0.216637, 14.361816], [0.059825, 3.038137, 6.155064], [0.059825, 3.038137, 14.361816], [0.059825, 3.038137, 22.568568], [1.102333, 1.772613, 24.005453], [1.11389, 1.781418, 31.894517], [1.125447, 1.790223, 39.783581], [3.872501, 1.096951, 25.093632], [3.884058, 1.105756, 32.982696], [3.895615, 1.114561, 40.87176], [3.869612, 1.09475, 0.552798], [1.776277, 4.550451, 23.988036], [1.787834, 4.559256, 31.8771], [1.799391, 4.568061, 39.766164], [4.546445, 3.874789, 25.076215], [4.558002, 3.883594, 32.965279], [4.569559, 3.892399, 40.854343], [4.543556, 3.872588, 0.535381], [0.757991, 0.348939, 26.548719], [0.769548, 0.357744, 34.437783], [0.781105, 0.366549, 42.326847], [2.09136, 3.160065, 26.517627], [2.102917, 3.16887, 34.406691], [2.114474, 3.177675, 42.295755], [1.104986, 1.738909, 29.013658], [1.116543, 1.747714, 36.902722], [1.1281, 1.756519, 44.791786], [3.922317, 1.092872, 27.975688], [3.933874, 1.101677, 35.864752], [3.945431, 1.110482, 43.753816], [1.738018, 4.563335, 28.995044], [1.749575, 4.57214, 36.884108], [1.761132, 4.580945, 44.773172], [4.555349, 3.917298, 27.957074], [4.566906, 3.926103, 35.846138], [4.578463, 3.934908, 43.735202], [4.890787, 5.298463, 22.53295], [4.902344, 5.307268, 30.422014], [4.913901, 5.316073, 38.311078], [4.925458, 5.324878, 46.200142], [3.568975, 2.496143, 30.453105], [3.580532, 2.504948, 38.342169], [3.592089, 2.513753, 46.231233], [5.645889, 5.645201, 24.540834], [5.657446, 5.654006, 32.429898], [5.669003, 5.662811, 40.318962], [2.824389, 2.823701, 24.540834], [2.835946, 2.832506, 32.429898], [2.847503, 2.841311, 40.318962], [2.8215, 2.8215, -0.0], [5.651667, 5.649604, 28.485366], [5.663224, 5.658409, 36.37443], [5.674781, 5.667214, 44.263494], [2.830167, 2.828104, 28.485366], [2.841724, 2.836909, 36.37443], [2.853281, 2.845714, 44.263494], [2.910241, 5.327289, 26.538039], [2.921798, 5.336094, 34.427103], [2.933355, 5.344899, 42.316167], [5.57131, 2.513024, 26.523605], [5.582867, 2.521829, 34.412669], [5.594424, 2.530634, 42.301733], [2.738537, 0.320113, 22.543629], [2.750094, 0.328918, 30.432693], [2.761651, 0.337723, 38.321757], [2.773208, 0.346528, 46.210821], [0.089024, 3.143183, 30.447127], [0.100581, 3.151988, 38.336191], [0.112138, 3.160793, 46.225255]]}, "structure_after_relaxing_A": {"symbols": ["O", "O", "O", "O", "O", "O", "O", "O", "O", "O", "O", "O", "O", "O", "O", "O", "O", "O", "O", "O", "O", "O", "O", "O", "O", "O", "O", "O", "O", "O", "O", "O", "O", "Sc", "Sc", "Sc", "Sc", "Sc", "Sc", "Sc", "Sc", "Sc", "Sc", "Sc", "La", "La", "La", "La", "La", "La", "La", "La", "La", "La", "La", "O", "O", "O", "O", "O", "O", "O", "O", "O", "O", "O", "O", "O", "O", "O", "O", "O", "O", "O", "O", "O", "O", "O", "O", "O", "O", "O", "O", "O", "O", "O", "O", "O", "O", "O", "O", "O", "O", "O", "In", "In", "In", "Sc", "Sc", "Sc", "Sc", "Sc", "Sc", "Sc", "Sc", "Sc", "Sc", "Y", "Y", "Y", "Y", "Y", "Y", "Y", "Y", "Y", "Y", "Y", "Y", "Y"], "cell": [[5.643, 0.0, 0.0], [0.0, 5.643, 0.0], [0.03756, 0.028616, 48.208026]], "positions": [[1.159652, 1.736365, 47.705651], [1.155121, 1.67032, 7.780902], [1.153446, 1.671602, 15.993133], [3.976621, 1.15118, 8.632602], [3.974648, 1.149354, 16.828702], [1.730428, 4.557961, 47.703376], [1.666379, 4.49182, 7.780902], [1.664052, 4.489295, 15.980582], [4.487879, 3.97268, 8.632602], [4.489145, 3.97022, 16.823908], [0.524313, 0.15117, 2.031135], [0.534611, 0.151679, 10.25844], [0.539128, 0.143985, 18.46041], [2.293305, 2.973749, 2.031107], [2.286889, 2.973179, 10.25844], [2.292129, 2.987442, 18.469581], [1.151878, 1.667425, 4.518502], [1.155121, 1.67032, 12.735978], [1.201978, 1.645667, 20.950012], [3.968595, 1.139132, 3.684098], [3.976621, 1.15118, 11.884278], [3.994766, 1.160127, 20.04857], [1.666927, 4.488711, 4.519423], [1.666379, 4.49182, 12.735978], [1.726438, 4.545509, 20.990144], [4.493098, 3.960877, 3.684362], [4.487879, 3.97268, 11.884278], [4.53655, 3.949209, 20.072905], [5.110497, 5.489361, 6.151898], [5.108389, 5.491321, 14.361816], [3.352812, 2.667706, 6.151557], [3.356111, 2.669821, 14.361816], [3.414024, 2.519416, 22.532204], [-0.026629, 0.011769, -0.03324], [5.643, 5.643, 8.206752], [5.642632, 5.639018, 16.409327], [2.8215, 2.8215, 8.206752], [2.822267, 2.823961, 16.411574], [5.639635, 5.637122, 4.097926], [5.643, 5.643, 12.310128], [5.637993, 5.649848, 20.515207], [2.822445, 2.815798, 4.09743], [2.8215, 2.8215, 12.310128], [2.848045, 2.839085, 20.522068], [2.870773, 5.415629, 2.056313], [2.881325, 5.426363, 10.25844], [2.880799, 5.43292, 18.463873], [5.591059, 2.594132, 2.057142], [5.583175, 2.604863, 10.25844], [5.589309, 2.595173, 18.43618], [2.761837, 0.214073, 6.151408], [2.761675, 0.216637, 14.361816], [0.058504, 3.035482, 6.151759], [0.059825, 3.038137, 14.361816], [0.065236, 3.070095, 22.506843], [1.206867, 1.682329, 24.012519], [1.11389, 1.781418, 31.894517], [1.128404, 1.788289, 39.782262], [3.963435, 1.145363, 25.142963], [3.884058, 1.105756, 32.982696], [3.902062, 1.121928, 40.879357], [3.915045, 1.097041, 0.423104], [1.832543, 4.565804, 23.99738], [1.787834, 4.559256, 31.8771], [1.797117, 4.567148, 39.764365], [4.573713, 3.873079, 25.059522], [4.558002, 3.883594, 32.965279], [4.564466, 3.898887, 40.861494], [4.544478, 3.917699, 0.424614], [0.775376, 0.342966, 26.568485], [0.769548, 0.357744, 34.437783], [0.788931, 0.37136, 42.339244], [2.086364, 3.165752, 26.516087], [2.102917, 3.16887, 34.406691], [2.105426, 3.185516, 42.302735], [1.089308, 1.745004, 29.010597], [1.116543, 1.747714, 36.902722], [1.130931, 1.757258, 44.820389], [3.913459, 1.09293, 27.989016], [3.933874, 1.101677, 35.864752], [3.954647, 1.122443, 43.754966], [1.721487, 4.55536, 29.0146], [1.749575, 4.57214, 36.884108], [1.755013, 4.577192, 44.816852], [4.53421, 3.928335, 27.946027], [4.566906, 3.926103, 35.846138], [4.568643, 3.949106, 43.737273], [4.918574, 5.456294, 22.503771], [4.896782, 5.305368, 30.426227], [4.913901, 5.316073, 38.311078], [4.944955, 5.34658, 46.224938], [3.56414, 2.498321, 30.453027], [3.580532, 2.504948, 38.342169], [3.584527, 2.529423, 46.220162], [5.677563, 5.625458, 24.553415], [5.657446, 5.654006, 32.429898], [5.673063, 5.663921, 40.32601], [2.83247, 2.817099, 24.558891], [2.835946, 2.832506, 32.429898], [2.843593, 2.84403, 40.323101], [2.843859, 2.834277, -0.035989], [5.650144, 5.644964, 28.492069], [5.663224, 5.658409, 36.37443], [5.678129, 5.669603, 44.281232], [2.817178, 2.834006, 28.487311], [2.841724, 2.836909, 36.37443], [2.844581, 2.846598, 44.266833], [2.924083, 5.338878, 26.522956], [2.921798, 5.336094, 34.427103], [2.944715, 5.349457, 42.323505], [5.555455, 2.498178, 26.548152], [5.582867, 2.521829, 34.412669], [5.582138, 2.53194, 42.312131], [2.72098, 0.31851, 22.476883], [2.750495, 0.329614, 30.432697], [2.761651, 0.337723, 38.321757], [2.772831, 0.343383, 46.254821], [0.087196, 3.143987, 30.456556], [0.100581, 3.151988, 38.336191], [0.11652, 3.161878, 46.260587]]}}, "run_times": ["r²SCAN relaxation of a strained layer in the DFT code, 4 runs (20 atoms): 47 to 125 s each on 16 vCPUs (AMD EPYC, Intel Xeon).", "r²SCAN bands and permittivity of a strained layer in the DFT code, 2 runs (20 atoms): 118 to 126 s each on 16 vCPUs (Intel Xeon).", "r²SCAN, HSE06, dielectric-dependent hybrid and spin–orbit levels of a strained layer in the DFT code, 2 runs (20 atoms): 152 to 220 s each on 16 vCPUs (AMD EPYC, Intel Xeon).", "r²SCAN relaxation of the superlattice (120 atoms): 285 s on 16 vCPUs (Intel Xeon)."]}